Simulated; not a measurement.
{"series": "infrared bands: faces that are ended with SiMe₃", "what_changes": "the surface", "about": "These values are gathered from the members' own records, and the series may have further members that aren't given here. A pair of members is compared in the methods that have both. The methods disagree on it if two put it in opposite orders, each by more than any stated margin, and it's otherwise too close to tell if one is within that margin. Signs are counted likewise. A percentage is null where the mean size is within the margin. Agreement between methods doesn't show that they're right.", "quantities": [{"quantity": "the harmonic wavenumber of the mean O–H stretch of weakly hydrogen-bonded OH on A, in cm⁻¹", "methods_and_checks": ["Plane-wave PAW DFT on slabs in VASP 6.6.1, with each method's force constants at its own minimum, for the atoms around the named group alone. In the quantity's name, M stands for an added group's central atom, A for one of the face's own atoms other than C, N, O or a chalcogen, and Hal for a halogen. A mean is over r²SCAN+rVV10's modes of that motion, by our code's assignment, whatever their phase or intensity, so neither it nor a highest mode need be where a member's band peaks. The other methods' modes are matched to those. Anharmonicity, which these values lack, lowers a stretch of H by about 4%, or more if it's hydrogen-bonded. Against 27 measured bands of groups on oxides and nitrides, mostly as powders or films, r²SCAN+rVV10's wavenumbers (with anharmonicity for stretches of H, and otherwise harmonic) are a median 1.5% off, or 27 cm⁻¹, with 11 too high. 25 are within 6%, and the worst is 9% off. Of 24 differences of 20 cm⁻¹ or more between like bands, 19 have the right sign, and their median error is 60%. 2 more measured bands couldn't be matched with a calculated one. 1 hadn't finished, and couldn't turn the verdict. That missed our marks, which were a median of 2.5%, nine in ten within 6%, four signs in five, and differences to 50%."], "members": [{"member": "amorphous SiO₂ with 2.1 OSiMe₃ and 2.1 OH per nm²", "note": "Here it's the mean O–H stretch of weakly hydrogen-bonded OH on Si.", "r²SCAN+rVV10": 3727.0, "rev-vdW-DF2": 3581.0, "PBEsol": 3553.0}, {"member": "α-cristobalite SiO₂(101) with 2.4 OSiMe₃ and 2.4 OH per nm²", "note": "Here it's the mean O–H stretch of weakly hydrogen-bonded OH on Si.", "r²SCAN+rVV10": 3794.0, "rev-vdW-DF2": 3665.0, "PBEsol": 3683.0}], "agreement": {"margin": 10.0, "all methods": {"on_each_member's_sign": {"agree": 2, "disagree": 0}, "on_each_pair's_order": {"agree": 1, "disagree": 0}}, "rev-vdW-DF2 against r²SCAN+rVV10": {"on_each_member's_sign": {"agree": 2, "disagree": 0}, "on_each_pair's_order": {"agree": 1, "disagree": 0}, "mean_difference": -138.0, "mean_absolute_difference_as_percent_of_the_mean_size": 3.7, "mean_absolute_difference_in_changes_between_members_as_percent_of_their_mean_size": 25.4}, "PBEsol against r²SCAN+rVV10": {"on_each_member's_sign": {"agree": 2, "disagree": 0}, "on_each_pair's_order": {"agree": 1, "disagree": 0}, "mean_difference": -142.0, "mean_absolute_difference_as_percent_of_the_mean_size": 3.8, "mean_absolute_difference_in_changes_between_members_as_percent_of_their_mean_size": 94.0}}}, {"quantity": "the harmonic wavenumber of the mean C–H stretch of CH₃ on M, in cm⁻¹", "methods_and_checks": ["Plane-wave PAW DFT on slabs in VASP 6.6.1, with each method's force constants at its own minimum, for the atoms around the named group alone. In the quantity's name, M stands for an added group's central atom, A for one of the face's own atoms other than C, N, O or a chalcogen, and Hal for a halogen. A mean is over r²SCAN+rVV10's modes of that motion, by our code's assignment, whatever their phase or intensity, so neither it nor a highest mode need be where a member's band peaks. The other methods' modes are matched to those. Anharmonicity, which these values lack, lowers a stretch of H by about 4%, or more if it's hydrogen-bonded. Against 27 measured bands of groups on oxides and nitrides, mostly as powders or films, r²SCAN+rVV10's wavenumbers (with anharmonicity for stretches of H, and otherwise harmonic) are a median 1.5% off, or 27 cm⁻¹, with 11 too high. 25 are within 6%, and the worst is 9% off. Of 24 differences of 20 cm⁻¹ or more between like bands, 19 have the right sign, and their median error is 60%. 2 more measured bands couldn't be matched with a calculated one. 1 hadn't finished, and couldn't turn the verdict. That missed our marks, which were a median of 2.5%, nine in ten within 6%, four signs in five, and differences to 50%."], "members": [{"member": "amorphous SiO₂ with 2.1 OSiMe₃ and 2.1 OH per nm²", "note": "Here it's the mean C–H stretch of CH₃ on Si.", "r²SCAN+rVV10": 3071.0, "rev-vdW-DF2": 2987.0, "PBEsol": 3010.0}, {"member": "α-cristobalite SiO₂(101) with 2.4 OSiMe₃ and 2.4 OH per nm²", "note": "Here it's the mean C–H stretch of CH₃ on Si.", "r²SCAN+rVV10": 3078.0, "rev-vdW-DF2": 2996.0, "PBEsol": 3014.0}], "agreement": {"margin": 10.0, "all methods": {"on_each_member's_sign": {"agree": 2, "disagree": 0}, "on_each_pair's_order": {"agree": 0, "disagree": 0, "too_close_to_tell": 1}}, "rev-vdW-DF2 against r²SCAN+rVV10": {"on_each_member's_sign": {"agree": 2, "disagree": 0}, "on_each_pair's_order": {"agree": 0, "disagree": 0, "too_close_to_tell": 1}, "mean_difference": -83.0, "mean_absolute_difference_as_percent_of_the_mean_size": 2.7, "mean_absolute_difference_in_changes_between_members_as_percent_of_their_mean_size": null}, "PBEsol against r²SCAN+rVV10": {"on_each_member's_sign": {"agree": 2, "disagree": 0}, "on_each_pair's_order": {"agree": 0, "disagree": 0, "too_close_to_tell": 1}, "mean_difference": -62.5, "mean_absolute_difference_as_percent_of_the_mean_size": 2.0, "mean_absolute_difference_in_changes_between_members_as_percent_of_their_mean_size": null}}}, {"quantity": "the harmonic wavenumber of the mean umbrella of CH₃ on M, in cm⁻¹", "methods_and_checks": ["Plane-wave PAW DFT on slabs in VASP 6.6.1, with each method's force constants at its own minimum, for the atoms around the named group alone. In the quantity's name, M stands for an added group's central atom, A for one of the face's own atoms other than C, N, O or a chalcogen, and Hal for a halogen. A mean is over r²SCAN+rVV10's modes of that motion, by our code's assignment, whatever their phase or intensity, so neither it nor a highest mode need be where a member's band peaks. The other methods' modes are matched to those. Anharmonicity, which these values lack, lowers a stretch of H by about 4%, or more if it's hydrogen-bonded. Against 27 measured bands of groups on oxides and nitrides, mostly as powders or films, r²SCAN+rVV10's wavenumbers (with anharmonicity for stretches of H, and otherwise harmonic) are a median 1.5% off, or 27 cm⁻¹, with 11 too high. 25 are within 6%, and the worst is 9% off. Of 24 differences of 20 cm⁻¹ or more between like bands, 19 have the right sign, and their median error is 60%. 2 more measured bands couldn't be matched with a calculated one. 1 hadn't finished, and couldn't turn the verdict. That missed our marks, which were a median of 2.5%, nine in ten within 6%, four signs in five, and differences to 50%."], "members": [{"member": "amorphous SiO₂ with 2.1 OSiMe₃ and 2.1 OH per nm²", "note": "Here it's the mean umbrella of CH₃ on Si.", "r²SCAN+rVV10": 1271.0, "rev-vdW-DF2": 1242.0, "PBEsol": 1214.0}, {"member": "α-cristobalite SiO₂(101) with 2.4 OSiMe₃ and 2.4 OH per nm²", "note": "Here it's the mean umbrella of CH₃ on Si.", "r²SCAN+rVV10": 1268.0, "rev-vdW-DF2": 1240.0, "PBEsol": 1211.0}], "agreement": {"margin": 10.0, "all methods": {"on_each_member's_sign": {"agree": 2, "disagree": 0}, "on_each_pair's_order": {"agree": 0, "disagree": 0, "too_close_to_tell": 1}}, "rev-vdW-DF2 against r²SCAN+rVV10": {"on_each_member's_sign": {"agree": 2, "disagree": 0}, "on_each_pair's_order": {"agree": 0, "disagree": 0, "too_close_to_tell": 1}, "mean_difference": -28.5, "mean_absolute_difference_as_percent_of_the_mean_size": 2.2, "mean_absolute_difference_in_changes_between_members_as_percent_of_their_mean_size": null}, "PBEsol against r²SCAN+rVV10": {"on_each_member's_sign": {"agree": 2, "disagree": 0}, "on_each_pair's_order": {"agree": 0, "disagree": 0, "too_close_to_tell": 1}, "mean_difference": -57.0, "mean_absolute_difference_as_percent_of_the_mean_size": 4.5, "mean_absolute_difference_in_changes_between_members_as_percent_of_their_mean_size": null}}}, {"quantity": "the harmonic wavenumber of the highest heavy-atom stretch of O on A and M, in cm⁻¹", "methods_and_checks": ["Plane-wave PAW DFT on slabs in VASP 6.6.1, with each method's force constants at its own minimum, for the atoms around the named group alone. In the quantity's name, M stands for an added group's central atom, A for one of the face's own atoms other than C, N, O or a chalcogen, and Hal for a halogen. A mean is over r²SCAN+rVV10's modes of that motion, by our code's assignment, whatever their phase or intensity, so neither it nor a highest mode need be where a member's band peaks. The other methods' modes are matched to those. Anharmonicity, which these values lack, lowers a stretch of H by about 4%, or more if it's hydrogen-bonded. Against 27 measured bands of groups on oxides and nitrides, mostly as powders or films, r²SCAN+rVV10's wavenumbers (with anharmonicity for stretches of H, and otherwise harmonic) are a median 1.5% off, or 27 cm⁻¹, with 11 too high. 25 are within 6%, and the worst is 9% off. Of 24 differences of 20 cm⁻¹ or more between like bands, 19 have the right sign, and their median error is 60%. 2 more measured bands couldn't be matched with a calculated one. 1 hadn't finished, and couldn't turn the verdict. That missed our marks, which were a median of 2.5%, nine in ten within 6%, four signs in five, and differences to 50%."], "members": [{"member": "amorphous SiO₂ with 2.1 OSiMe₃ and 2.1 OH per nm²", "note": "Here it's the highest heavy-atom stretch of O on two Si.", "r²SCAN+rVV10": 1123.0, "rev-vdW-DF2": 1084.0, "PBEsol": 1092.0}, {"member": "α-cristobalite SiO₂(101) with 2.4 OSiMe₃ and 2.4 OH per nm²", "note": "Here it's the highest heavy-atom stretch of O on two Si.", "r²SCAN+rVV10": 1135.0, "rev-vdW-DF2": 1089.0, "PBEsol": 1109.0}], "agreement": {"margin": 10.0, "all methods": {"on_each_member's_sign": {"agree": 2, "disagree": 0}, "on_each_pair's_order": {"agree": 0, "disagree": 0, "too_close_to_tell": 1}}, "rev-vdW-DF2 against r²SCAN+rVV10": {"on_each_member's_sign": {"agree": 2, "disagree": 0}, "on_each_pair's_order": {"agree": 0, "disagree": 0, "too_close_to_tell": 1}, "mean_difference": -42.5, "mean_absolute_difference_as_percent_of_the_mean_size": 3.8, "mean_absolute_difference_in_changes_between_members_as_percent_of_their_mean_size": 58.3}, "PBEsol against r²SCAN+rVV10": {"on_each_member's_sign": {"agree": 2, "disagree": 0}, "on_each_pair's_order": {"agree": 1, "disagree": 0}, "mean_difference": -28.5, "mean_absolute_difference_as_percent_of_the_mean_size": 2.5, "mean_absolute_difference_in_changes_between_members_as_percent_of_their_mean_size": 41.7}}}, {"quantity": "the harmonic wavenumber of the highest heavy-atom stretch of OH on A, in cm⁻¹", "methods_and_checks": ["Plane-wave PAW DFT on slabs in VASP 6.6.1, with each method's force constants at its own minimum, for the atoms around the named group alone. In the quantity's name, M stands for an added group's central atom, A for one of the face's own atoms other than C, N, O or a chalcogen, and Hal for a halogen. A mean is over r²SCAN+rVV10's modes of that motion, by our code's assignment, whatever their phase or intensity, so neither it nor a highest mode need be where a member's band peaks. The other methods' modes are matched to those. Anharmonicity, which these values lack, lowers a stretch of H by about 4%, or more if it's hydrogen-bonded. Against 27 measured bands of groups on oxides and nitrides, mostly as powders or films, r²SCAN+rVV10's wavenumbers (with anharmonicity for stretches of H, and otherwise harmonic) are a median 1.5% off, or 27 cm⁻¹, with 11 too high. 25 are within 6%, and the worst is 9% off. Of 24 differences of 20 cm⁻¹ or more between like bands, 19 have the right sign, and their median error is 60%. 2 more measured bands couldn't be matched with a calculated one. 1 hadn't finished, and couldn't turn the verdict. That missed our marks, which were a median of 2.5%, nine in ten within 6%, four signs in five, and differences to 50%."], "members": [{"member": "amorphous SiO₂ with 2.1 OSiMe₃ and 2.1 OH per nm²", "note": "Here it's the highest heavy-atom stretch of OH on Si.", "r²SCAN+rVV10": 1054.0, "rev-vdW-DF2": 1030.0, "PBEsol": 1043.0}, {"member": "α-cristobalite SiO₂(101) with 2.4 OSiMe₃ and 2.4 OH per nm²", "note": "Here it's the highest heavy-atom stretch of OH on Si.", "r²SCAN+rVV10": 964.0, "rev-vdW-DF2": 937.0, "PBEsol": 945.0}], "agreement": {"margin": 10.0, "all methods": {"on_each_member's_sign": {"agree": 2, "disagree": 0}, "on_each_pair's_order": {"agree": 1, "disagree": 0}}, "rev-vdW-DF2 against r²SCAN+rVV10": {"on_each_member's_sign": {"agree": 2, "disagree": 0}, "on_each_pair's_order": {"agree": 1, "disagree": 0}, "mean_difference": -25.5, "mean_absolute_difference_as_percent_of_the_mean_size": 2.5, "mean_absolute_difference_in_changes_between_members_as_percent_of_their_mean_size": 3.3}, "PBEsol against r²SCAN+rVV10": {"on_each_member's_sign": {"agree": 2, "disagree": 0}, "on_each_pair's_order": {"agree": 1, "disagree": 0}, "mean_difference": -15.0, "mean_absolute_difference_as_percent_of_the_mean_size": 1.5, "mean_absolute_difference_in_changes_between_members_as_percent_of_their_mean_size": 8.9}}}]}